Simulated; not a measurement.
{"material": "VRh on 3C-SiC(110)", "family": "contacts to silicon carbide", "design": {"semiconductor": "3C-SiC", "face": "(110)", "contact": "VRh"}, "name": "VRh on 3C-SiC(110)", "semiconductor": "3C-SiC", "semiconductor_face": "(110)", "contact": "VRh", "contact_structure": "relaxed from COD 1523175", "contact_space_group": "P4/mmm", "spin": "none, so any magnetic order is left out", "terminating_element": null, "segregated_element": null, "method": "Periodic cells of alternating semiconductor and contact, each with two interfaces and its own orientation of the contact, which takes the strain. The learned potential PET-MAD chose each cell's endings and arrangement. Our DFT code then relaxed all but the semiconductor's middle in r²SCAN (PAW, 480 eV). A barrier joins r²SCAN's Fermi level to the bulk's HSE06 band edges through the electrostatic potential in that middle, with spin–orbit coupling in the valence edge. It and the interface energy are means of the cell's two interfaces. The interface energy is against the bulk semiconductor and the strained contact, whose strain energy is the learned potential's, at the chemical potentials given, which are in the middle of any range that is left free, and against the pure element for any added atoms. That with no reservoir has each cell at the potentials that favour it least, of those that the two crystals allow. A relaxation has settled once its forces are under 0.12 eV/Å and the next step promises under 0.03 eV, or once they are under 0.35 eV/Å and two steps have gained under 0.03 eV.", "check_against_measurements": {"summary": "This method failed its comparison with measurements on such contacts. Against 8 published barriers of cleanly laid or reacted contacts on bare 6H-SiC, it was 0.39 eV off (root mean square), and 0.18 eV too high on average. Seven more, on oxygen-covered 3C-SiC, were 0.71 eV too low. Over all 15, the difference between two contacts was 0.51 eV off, which is worse than the 0.41 eV of predicting none, and had the right sign in only 12 of 23 pairs that differ by 0.2 eV or more. Most compounds, and interface energies, are unchecked. The calculated gaps are 0.11 to 0.14 eV under the measured ones in Hara's thesis (Kyoto University). So these values are this method's, and aren't known to be a real contact's.", "properties": {}}, "notes": ["with one cell, the barrier is that of the arrangement found, and another search could give a different one", "every interface is clean and at 0 K; the search lets the outer 3 to 4 Å of each crystal mix, which for a reactive metal can take up most or all of the contact, as that may be only 11 Å thick", "the search is short and can miss the lowest arrangement, and the barriers have no image lowering or band bending", "the k-mesh is shifted to leave out the zone's centre, so states at a band's very edge aren't sampled; a negative barrier means that the Fermi level lies in the band, and its size is rough", "VASP supplied the band edges' small steps from the k-mesh to the true extrema, and the spin–orbit shift"], "electron_barrier_eV": 0.47, "hole_barrier_eV": 1.76, "hse06_band_gap_eV": 2.22, "interface_energy_J_per_m2": 1.72, "interface_energy_with_no_reservoir_J_per_m2": 2.23, "values_are": "means over the cells", "cells_without_a_result": 0, "barrier_standard_error_eV": 0.27, "barrier_standard_error_is": "from the 0.27 eV by which such a contact's cells usually scatter", "chemical_potentials_against_the_elements_eV": {"Si": -0.36, "C": -0.36, "V": -0.4, "Rh": -0.4}, "cells": [{"contact_face": "(100)", "contact_strains_percent": [3.9, -1.9], "area_angstrom2": 40.2, "formula": "C40Rh20Si45V18", "electron_barrier_eV": 0.47, "hole_barrier_eV": 1.76, "interface_energy_J_per_m2": 1.72, "rough_electron_barriers_at_the_semiconductors_upper_and_lower_faces_from_the_field_in_its_middle_eV": [0.58, 0.35], "k_mesh": [6, 4, 1], "largest_force_eV_per_angstrom": 0.084, "relaxation_settled": true, "thickest_mixed_layer_angstrom": 0.0, "contact_atoms": 38, "contact_atoms_over_3.6_angstrom_from_the_semiconductors": 22, "structure_from_the_learned_potential": {"lattice_angstrom": [[3.079, 4.354, 0.0], [-6.157, 4.354, 0.0], [-1.247, 0.797, 35.34]], "species": ["V", "V", "V", "V", "Rh", "Rh", "Rh", "Rh", "V", "V", "Si", "Si", "C", "Si", "C", "C", "Si", "C", "Si", "Si", "Si", "Si", "C", "C", "C", "Si", "C", "C", "C", "Si", "Si", "Si", "Si", "C", "Si", "C", "Si", "C", "Si", "C", "Si", "C", "Si", "C", "Si", "C", "Si", "C", "Si", "C", "Si", "C", "Si", "C", "Si", "C", "Si", "C", "Si", "C", "Si", "C", "Si", "C", "Si", "C", "Si", "C", "Si", "C", "Si", "C", "Si", "C", "Si", "C", "Si", "C", "Si", "C", "Si", "Si", "C", "Si", "C", "C", "C", "Si", "C", "C", "Si", "Si", "Si", "Si", "Si", "Rh", "Rh", "Rh", "Rh", "V", "V", "V", "V", "Rh", "Rh", "Rh", "Rh", "V", "V", "V", "V", "Rh", "Rh", "Rh", "Rh", "V", "V", "V", "V", "Rh", "Rh", "Rh", "Rh"], "cartesian_positions_angstrom": [[-4.42, 4.182, -15.012], [-2.822, 6.501, -15.002], [0.279, 4.277, -14.8], [-1.187, 2.198, -14.594], [1.18, 1.87, -13.581], [-2.376, 4.579, -13.436], [-0.388, 6.47, -13.378], [2.446, 4.244, -13.307], [-0.246, 3.861, -12.518], [-4.406, 4.256, -12.068], [-1.559, 1.742, -11.937], [-1.894, 6.14, -11.672], [-3.01, 7.672, -11.432], [1.489, 2.473, -11.393], [-1.54, 1.131, -10.063], [-4.646, 5.483, -10.016], [0.059, 4.327, -10.023], [-1.547, 5.365, -9.997], [-3.102, 4.324, -9.988], [-0.019, 0.055, -9.935], [-1.541, 2.195, -8.506], [-1.542, 6.501, -8.481], [0.01, 3.263, -8.476], [-3.1, 3.244, -8.466], [-3.069, 7.62, -8.452], [1.55, 2.186, -8.447], [-1.536, 1.096, -6.955], [-1.545, 5.432, -6.934], [-4.614, 5.442, -6.928], [0.003, 4.358, -6.931], [-3.083, 4.345, -6.924], [0.002, 0.004, -6.912], [-1.541, 6.526, -5.388], [-3.081, 3.26, -5.391], [-4.617, 6.533, -5.382], [-3.078, 7.619, -5.386], [-1.538, 2.177, -5.394], [0.002, 3.267, -5.395], [-3.079, 4.354, -3.848], [-1.539, 5.442, -3.848], [-6.157, 4.354, -3.848], [-4.618, 5.442, -3.848], [0.0, 4.354, -3.848], [-1.539, 1.088, -3.848], [-1.539, 6.531, -2.309], [-3.079, 3.265, -2.309], [-4.618, 6.531, -2.309], [-3.079, 7.619, -2.309], [-1.539, 2.177, -2.309], [0.0, 3.265, -2.309], [-3.079, 4.354, -0.77], [-1.539, 5.442, -0.77], [-6.157, 4.354, -0.77], [-4.618, 5.442, -0.77], [0.0, 4.354, -0.77], [-1.539, 1.088, -0.77], [-1.539, 6.531, 0.77], [-3.079, 3.265, 0.77], [-4.618, 6.531, 0.77], [-3.079, 7.619, 0.77], [-1.539, 2.177, 0.77], [0.0, 3.265, 0.77], [-3.079, 4.354, 2.309], [-1.539, 5.442, 2.309], [-6.157, 4.354, 2.309], [-4.618, 5.442, 2.309], [0.0, 4.354, 2.309], [-1.539, 1.088, 2.309], [-1.539, 6.531, 3.848], [-3.079, 3.265, 3.848], [-4.618, 6.531, 3.848], [-3.079, 7.619, 3.848], [-1.539, 2.177, 3.848], [0.0, 3.265, 3.848], [-3.073, 4.365, 5.372], [-1.538, 5.452, 5.386], [-6.156, 4.353, 5.405], [-4.614, 5.441, 5.385], [-0.008, 4.346, 5.396], [-1.545, 1.075, 5.394], [1.548, 2.177, 6.921], [-1.527, 6.556, 6.925], [-3.075, 3.271, 6.9], [-1.551, 2.155, 6.934], [-0.001, 3.213, 6.925], [-3.081, 7.633, 6.973], [-1.471, 5.4, 8.359], [-3.046, 4.407, 8.416], [-4.616, 5.458, 8.453], [1.488, 5.42, 8.501], [0.0, 4.251, 8.489], [0.002, 0.005, 8.575], [-2.135, 2.574, 9.74], [-4.575, 6.389, 10.113], [-1.232, 5.814, 10.189], [-2.588, 7.619, 10.707], [-0.294, 3.318, 10.819], [-3.075, 4.579, 11.037], [1.491, 5.186, 11.09], [0.618, 0.863, 12.335], [-2.45, 2.78, 12.554], [2.013, 2.88, 12.528], [-0.974, 5.156, 12.677], [-1.822, 7.347, 13.653], [-0.191, 2.924, 13.717], [-3.328, 5.122, 13.751], [1.438, 5.036, 13.793], [-0.972, 5.11, 15.125], [2.124, 2.906, 15.247], [-2.525, 2.915, 15.11], [0.582, 0.757, 15.213], [-1.728, 7.275, 16.446], [1.335, 5.106, 16.501], [-3.268, 5.09, 16.469], [-0.206, 2.924, 16.434], [-0.981, 5.096, 17.743], [2.119, 2.922, 17.817], [-2.516, 2.931, 17.74], [0.572, 0.737, 17.808], [-1.657, 7.224, 19.206], [1.26, 5.164, 19.246], [-3.228, 5.05, 19.188], [-0.264, 2.952, 19.111]]}, "structure_relaxed_in_r2scan": {"lattice_angstrom": [[3.079, 4.354, 0.0], [-6.157, 4.354, 0.0], [-1.214, 0.936, 35.302]], "species": ["V", "V", "V", "V", "Rh", "Rh", "Rh", "Rh", "V", "V", "Si", "Si", "C", "Si", "C", "C", "Si", "C", "Si", "Si", "Si", "Si", "C", "C", "C", "Si", "C", "C", "C", "Si", "Si", "Si", "Si", "C", "Si", "C", "Si", "C", "Si", "C", "Si", "C", "Si", "C", "Si", "C", "Si", "C", "Si", "C", "Si", "C", "Si", "C", "Si", "C", "Si", "C", "Si", "C", "Si", "C", "Si", "C", "Si", "C", "Si", "C", "Si", "C", "Si", "C", "Si", "C", "Si", "C", "Si", "C", "Si", "C", "Si", "Si", "C", "Si", "C", "C", "C", "Si", "C", "C", "Si", "Si", "Si", "Si", "Si", "Rh", "Rh", "Rh", "Rh", "V", "V", "V", "V", "Rh", "Rh", "Rh", "Rh", "V", "V", "V", "V", "Rh", "Rh", "Rh", "Rh", "V", "V", "V", "V", "Rh", "Rh", "Rh", "Rh"], "cartesian_positions_angstrom": [[-4.466, 4.115, -14.976], [-2.877, 6.366, -14.887], [0.237, 4.155, -14.858], [-1.259, 2.01, -14.752], [1.088, 1.825, -13.554], [-2.363, 4.463, -13.352], [-0.414, 6.419, -13.422], [2.439, 4.159, -13.346], [-0.214, 3.899, -12.544], [-4.425, 4.23, -12.031], [-1.547, 1.759, -11.966], [-1.878, 6.124, -11.654], [-3.013, 7.647, -11.441], [1.474, 2.475, -11.394], [-1.544, 1.127, -10.07], [-4.64, 5.478, -10.029], [0.039, 4.326, -10.042], [-1.56, 5.371, -9.967], [-3.099, 4.308, -9.977], [-0.028, 0.047, -9.95], [-1.542, 2.187, -8.51], [-1.546, 6.507, -8.464], [0.005, 3.259, -8.474], [-3.099, 3.239, -8.451], [-3.074, 7.624, -8.45], [1.545, 2.185, -8.455], [-1.54, 1.091, -6.951], [-1.549, 5.431, -6.923], [-4.614, 5.442, -6.928], [-0.002, 4.354, -6.937], [-3.083, 4.344, -6.921], [0.001, 0.005, -6.915], [-1.541, 6.527, -5.386], [-3.082, 3.261, -5.385], [-4.618, 6.533, -5.385], [-3.079, 7.62, -5.385], [-1.541, 2.176, -5.397], [0.0, 3.266, -5.393], [-3.079, 4.354, -3.848], [-1.539, 5.442, -3.848], [-6.157, 4.354, -3.848], [-4.618, 5.442, -3.848], [0.0, 4.354, -3.848], [-1.539, 1.088, -3.848], [-1.539, 6.531, -2.309], [-3.079, 3.265, -2.309], [-4.618, 6.531, -2.309], [-3.079, 7.619, -2.309], [-1.539, 2.177, -2.309], [0.0, 3.265, -2.309], [-3.079, 4.354, -0.77], [-1.539, 5.442, -0.77], [-6.157, 4.354, -0.77], [-4.618, 5.442, -0.77], [0.0, 4.354, -0.77], [-1.539, 1.088, -0.77], [-1.539, 6.531, 0.77], [-3.079, 3.265, 0.77], [-4.618, 6.531, 0.77], [-3.079, 7.619, 0.77], [-1.539, 2.177, 0.77], [0.0, 3.265, 0.77], [-3.079, 4.354, 2.309], [-1.539, 5.442, 2.309], [-6.157, 4.354, 2.309], [-4.618, 5.442, 2.309], [0.0, 4.354, 2.309], [-1.539, 1.088, 2.309], [-1.539, 6.531, 3.848], [-3.079, 3.265, 3.848], [-4.618, 6.531, 3.848], [-3.079, 7.619, 3.848], [-1.539, 2.177, 3.848], [0.0, 3.265, 3.848], [-3.077, 4.367, 5.371], [-1.542, 5.454, 5.392], [-6.158, 4.356, 5.408], [-4.614, 5.444, 5.388], [-0.01, 4.348, 5.398], [-1.549, 1.076, 5.379], [1.546, 2.182, 6.924], [-1.536, 6.561, 6.931], [-3.083, 3.279, 6.894], [-1.555, 2.159, 6.905], [-0.005, 3.22, 6.928], [-3.088, 7.644, 6.984], [-1.484, 5.406, 8.377], [-3.043, 4.396, 8.424], [-4.615, 5.467, 8.476], [1.469, 5.451, 8.456], [-0.007, 4.266, 8.493], [-0.014, 0.031, 8.594], [-2.102, 2.561, 9.744], [-4.599, 6.431, 10.117], [-1.236, 5.806, 10.215], [-2.568, 7.653, 10.72], [-0.29, 3.363, 10.856], [-3.136, 4.684, 11.076], [1.449, 5.224, 11.21], [0.572, 0.876, 12.434], [-2.452, 2.86, 12.56], [2.017, 2.867, 12.54], [-0.999, 5.207, 12.726], [-1.795, 7.369, 13.696], [-0.196, 2.966, 13.74], [-3.303, 5.145, 13.792], [1.377, 5.105, 13.845], [-0.984, 5.138, 15.173], [2.109, 2.952, 15.24], [-2.527, 2.951, 15.139], [0.565, 0.802, 15.2], [-1.74, 7.315, 16.44], [1.321, 5.139, 16.507], [-3.276, 5.126, 16.496], [-0.215, 2.96, 16.435], [-0.99, 5.125, 17.788], [2.101, 2.943, 17.795], [-2.516, 2.953, 17.782], [0.555, 0.772, 17.772], [-1.748, 7.283, 19.157], [1.303, 5.14, 19.186], [-3.287, 5.088, 19.206], [-0.214, 2.941, 19.092]]}}], "notes_on_the_results": {"notes": ["the search could add or remove atoms at the chemical potentials given, as if from a reservoir, and the interface energy includes what that gained; had the two crystals been their only source, with pure elements left over, the same cells would give 2.23 J/m², or less if those elements reacted in turn"]}, "run_times": ["structure search with the learned potential PET-MAD (123 atoms): 853 s on 16 vCPUs (AMD EPYC).", "r²SCAN relaxation in our DFT code (123 atoms): 335 s on 16 vCPUs (Intel Xeon).", "r²SCAN single point in our DFT code (123 atoms): 1,012 s on 16 vCPUs (Intel Xeon)."]}